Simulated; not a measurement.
{"formula": "La2ZnO4", "space_group": "C2/m", "property": "refractive index and optical absorption", "method": {"name": "r²SCAN by independent particles, moved to HSE06's gap, without excitons, local fields, phonons or spin–orbit coupling", "program": "dft", "known_error": "In our tests on 54 crystals with direct gaps over 1.2 eV, it missed the refractive index measured below the gap by 3% on average, while Abbe numbers were about a quarter too high, and absorption near the edge was often only half the measured."}, "notes": ["r²SCAN misplaces the f levels of La, so the transitions from or to them are unreliable.", "The remaining notes are on the crystal's structure and ground state.", "The gap in r²SCAN is typically 20 to 30% too narrow, by our tests."], "caution": "The crystal's structure or ground state is in some doubt; see the notes after the results.", "values": {"refractive_index_at_long_wavelengths": 1.93, "electronic_permittivity": 3.73, "refractive_index_at_589_nm": 1.97, "refractive_index_at_589_nm_by_polarisation": {"at 40° from a": 1.95, "along b": 1.97, "at 11° from c": 1.98}, "birefringence_at_long_wavelengths": 0.027, "birefringence_at_589_nm": 0.028, "abbe_number": 37, "onset_of_direct_absorption_at_1_per_μm_eV": 4.95, "onset_above_band_gap_eV": 0.32, "onset_of_direct_absorption_at_10_per_μm_eV": 5.87, "direct_absorption_at_589_nm_per_μm": 0, "efficiency_of_an_ideal_solar_cell_0.5_μm_thick_by_direct_absorption_percent": 0.0}, "structure": {"cell": {"a": 13.957, "b": 3.816, "c": 10.078, "beta": 118.47}, "sites": [["La", "4i", 0.1161, 0, 0.4512], ["La", "4i", 0.3482, 0, 0.1868], ["Zn", "4i", 0.341, 0, 0.7846], ["O", "4i", 0.0756, 0, 0.6561], ["O", "4i", 0.2588, 0, 0.3637], ["O", "4i", 0.2907, 0, 0.9221], ["O", "4i", 0.4447, 0, 0.7211]], "relaxed_in": "r²SCAN", "starting_structure": "a guess, made by putting other elements into another crystal's structure, and relaxing or resizing it with learned potentials"}, "ground_state": {"method": "r²SCAN", "program": "dft", "energy_above_hull_meV_per_atom": 47, "magnetic_order": "none"}, "notes_on_the_results": {"notes": ["Every transition is moved up by 1.06 eV, which makes the least direct gap 4.67 eV, as in HSE06. The band gap in HSE06 is 4.63 eV, and without phonons nothing is absorbed between the two.", "The transition across r²SCAN's least direct gap, at Γ, is weak: its Kane energy 2|p|²/m is 0.54 eV, as a mean over polarisations. The first transition at that point whose mean Kane energy is 1 eV or more lies 1.67 eV higher.", "Some polarisation reaches 1 per μm at 4.70 eV, and at 5.09 eV all of them do, a spread of 0.39 eV. The first polarisation lies at 43° from a and the last along b, 90° apart.", "Up to 12 eV, the mean ε₂, smoothed, has peaks of 5.2 at 7.2 eV and 5.3 at 11.2 eV.", "The onsets share the error of HSE06's gap. In our tests on crystals other than halides to which it gave 4 to 6 eV, HSE06 missed 14 measured band gaps by 0.4 eV on average, nearly always too narrow, and 28 edges of absorption by as much, either way.", "The remaining notes are on the crystal's structure and ground state.", "Another structure of this formula, one from the Materials Project in space group Pnma, lies 10 meV per atom below the crystal."]}, "run_times": {"this_property": ["HSE06 single point with band energies (14 atoms, 24 k-points, bands at 1 k-point): 17 s on 16 vCPUs (AMD EPYC).", "r²SCAN single point with independent-particle optics, 2 runs (14 atoms, 81 k-points): 19 s (1 k-point for the optics, 75 empty bands) and 7.5 min (96 empty bands) on 4 vCPUs (AMD EPYC).", "Together these used 36 vCPU-minutes."]}}